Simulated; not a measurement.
{"formula": "Ir4SiP", "space_group": "P4/mmm", "property": "relaxed structure and formation energy", "method": {"name": "r²SCAN", "program": "our DFT code", "known_error": "On alloys and other crystals with few anions or none in our tests, it missed measured formation enthalpies by 0.05 eV per atom and volumes by 1.5% on average. Its competing phases and elements may have used any of our builds. Put on one zero, their energies agreed within 0.13 meV per atom in nine of ten, but about one magnetic run in fifty ended in another state."}, "notes": ["A learned potential took the relaxation's first steps, and DFT finished it. No distortion of lower symmetry was looked for, except any that an order of spins or orbitals brings, so the crystal may be unstable against one.", "The values with spin–orbit coupling rest on a further run, with no atom moved. All the others leave it out. In our tests on six compounds, our DFT code and VASP differed by 0.01 eV per atom on average in the coupling's effect on the formation energy.", "The hull is built from a list of measured and predicted phases of these elements, in the same method. Most of those were relaxed by a learned potential and then loosely by DFT, which in a few left the potential's cell as it was.", "In our tests the cohesive energies of 22 transition metals missed by 0.4 eV per atom on average, and a compound carries its elements' errors in proportion.", "The states at the Fermi level are averaged over about 0.1 eV.", "The formation energy is relative to fcc Ir, diamond Si and black P (measured enthalpies usually start from red P or else from white P, which lies higher).", "Our list of phases has no other structure of this formula, so none was compared."], "values": {"formation_energy_eV_per_atom": -0.525, "energy_above_hull_meV_per_atom": 0, "cohesive_energy_eV_per_atom": 6.62, "band_gap_eV": 0.0, "states_at_fermi_level_per_eV_per_atom": 0.59, "unenhanced_sommerfeld_coefficient_mJ_per_K2_per_mol_of_atoms": 1.39, "density_g_per_cm3": 15.85, "volume_Å3_per_atom": 14.46, "magnetic_order": "none", "formation_energy_with_spin_orbit_eV_per_atom": -0.495, "band_gap_with_spin_orbit_eV": 0.0, "states_at_fermi_level_with_spin_orbit_per_eV_per_atom": 0.61, "dimensions_of_bonding": 3, "is_polar": false, "nearest_neighbours_Å": {"Ir–P": 2.4, "Ir–Si": 2.43}, "neighbours": {"Ir": "2 P at 2.40 Å, 2 Si at 2.43 Å and 6 Ir (1 at 2.75, 4 at 2.79 and 1 at 2.83 Å)", "Si": "8 Ir at 2.43 Å [cube]", "P": "8 Ir at 2.40 Å [PIr₈ cube]"}, "shortest_distances_of_other_pairs_Å": {"Si–Si": 3.94}, "lowest_mixture_of_other_formulas": [{"formula": "Ir2P", "space_group": "Fm-3m", "share_of_atoms": 0.5, "formation_energy_eV_per_atom": -0.475, "structure_is_from": "the Materials Project"}, {"formula": "Ir3Si2", "space_group": "P-3m1", "share_of_atoms": 0.417, "formation_energy_eV_per_atom": -0.68, "structure_is_by_analogy": true}, {"formula": "Ir", "share_of_atoms": 0.083}], "energy_above_that_mixture_meV_per_atom": -5}, "structure": {"cell": {"a": 3.942, "c": 5.582}, "sites": [["Ir", "4i", 0, 0.5, 0.2533], ["Si", "1a", 0, 0, 0], ["P", "1d", 0.5, 0.5, 0.5]], "relaxed_in": "r²SCAN", "before_relaxation": {"source": "a calculated one from the Open Quantum Materials Database", "space_group": "P4/mmm", "cell": {"a": 3.974, "c": 5.619}, "sites": [["Ir", "4i", 0, 0.5, 0.2533], ["Si", "1a", 0, 0, 0], ["P", "1d", 0.5, 0.5, 0.5]]}}, "notes_on_the_results": {"notes": ["The relaxed crystal is itself among the listed phases, one from OQMD.", "No lower state came from starting with parallel spins."]}, "run_times": {"relaxation_and_ground_state": ["The learned potential PET-MAD, first guess at the structure, which DFT may not use (6 atoms): 13 s on 4 vCPUs (AMD EPYC).", "Our DFT code, r²SCAN single point, 5 runs (6 atoms): from 6 s (392 k-points, light settings) to 11 s (972 k-points) on 4 vCPUs (AMD EPYC), summing to 45 s.", "Our DFT code, r²SCAN relaxation (6 atoms, 490 k-points, 5 steps): 12 s on 4 vCPUs (AMD EPYC).", "Our DFT code, r²SCAN relaxation (6 atoms, 972 k-points, 3 steps): 7 s on 16 vCPUs (AMD EPYC).", "Our DFT code, r²SCAN single point with band energies (6 atoms, 490 k-points, bands at 224 k-points): 12 s on 4 vCPUs (AMD EPYC).", "Our DFT code, r²SCAN single point with density of states (6 atoms, 216 k-points, 1,728-point k-mesh for the density of states): 10 s on 4 vCPUs (AMD EPYC).", "Our DFT code, r²SCAN+SOC single point with density of states (6 atoms, 216 k-points, 1,728-point k-mesh for the density of states): 12 s on 16 vCPUs (AMD EPYC).", "Together these used 11 vCPU-minutes."]}}